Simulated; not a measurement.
{"formula": "Tl3TaS4", "space_group": "I-43m", "property": "the gap and the moments in a hybrid functional", "method": {"name": "a hybrid functional, starting from the crystal as relaxed in r²SCAN+rVV10", "program": "dft", "settings": {"hybrid": "r2SCANh"}, "run_in": "r²SCANh", "as_run": ["The DFT code calculated the crystal as relaxed in r²SCAN+rVV10, with no atom moved, in r²SCANh, which has 10% exact exchange at every range, with the rest of exchange and correlation from r²SCAN."], "in_general": "Bands and any moments are made self-consistent in the hybrid from the ground state's magnetic order, with atoms held and without spin–orbit coupling. The less a crystal screens, the more exact exchange it needs. In our tests against 125 nonmagnetic solids' measured gaps, HSE06 was mostly nearer where PBE0 gave under 5 eV, which averaged 0.5 too wide. PBE0 was nearer above. Beyond 6.5 eV both fell short. The DFT code gives the levels and the moments, and our own scripts find the band edges among them.", "caveats": ["Spin–orbit coupling, which is left out, may narrow this gap. In our tests on 202 insulators with thallium, pooled over methods from PBE and r²SCAN to hybrids and G₀W₀, it took 0.15 eV off the gap in the median, and up to 1.0."]}, "notes": ["The DFT code calculated the crystal as relaxed in r²SCAN+rVV10, with no atom moved, in r²SCANh, which has 10% exact exchange at every range, with the rest of exchange and correlation from r²SCAN."], "values": {"band_gap_by_r²SCANh_in_eV": 3.36}, "structure": {"cell": {"a": 7.652}, "sites": [["Tl", "6b", 0, 0.5, 0.5], ["Ta", "2a", 0, 0, 0], ["S", "8c", 0.1718, 0.1718, 0.1718]], "relaxed_in": "r²SCAN+rVV10", "starting_structure": "a measured one from the Crystallography Open Database"}, "notes_on_the_results": {"notes": ["Band gap (r²SCANh): 3.36 eV, indirect, from N to H. The least direct gap is 3.37 eV, at N. Spin–orbit coupling, which is left out, may narrow this gap. In our tests on 202 insulators with thallium, pooled over methods from PBE and r²SCAN to hybrids and G₀W₀, it took 0.15 eV off the gap in the median, and up to 1.0. r²SCAN+rVV10's own gap is 2.81 eV, and its least direct gap is 2.82 eV."]}, "run_times": {"this_calculation": ["r²SCANh single point with band energies (8 atoms, 4×4×4 k-mesh, bands at 2 k-points): 25 s on 16 vCPUs (AMD EPYC)."]}}